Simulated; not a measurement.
{"formula": "AgCu2SbS4", "space_group": "I-42m", "property": "point defect", "of": {"defect": "Si on Sb's site"}, "method": {"name": "r²SCAN supercell at one k-point, searched from several starting structures in PBEsol, corrected for its size, and set against HSE06's band edges", "program": "VASP 6.6.1, with our DFT code for the band edges and the permittivity, and pydefect 0.10.1 for the correction", "known_error": "Twenty-four acceptors' levels were 0.26 eV from measured ones on average, and mostly too deep; formation energies were 0.5 eV off for Schottky and Frenkel pairs, nearly all in halides, and a like calculation of neutral oxygen vacancies was 0.8 eV off; those tests had no host whose gap r²SCAN closes."}, "notes": ["Charges from +1 to −1 were calculated, in a supercell of 48 atoms whose images lie 10.3 Å apart. There, at one mean-value k-point, away from Γ, VASP relaxed eight defect structures with PBEsol, and then, with r²SCAN, the best at each charge that the defect held. A relaxation stops, often at its first step in the second functional, once it is predicted to gain under 4 meV more in the first or 8 meV in the second, and that gain is counted. One that runs out of steps may have up to 50 meV left. The size correction (after Kumagai and Oba) uses a static permittivity of 14.9 to 19.5 by axis, from our DFT code's perturbation theory with r²SCAN. That functional gives this crystal next to no gap, so the permittivity is a rough one, from a coarse k-mesh that avoids the points of high symmetry.", "The values leave out spin–orbit coupling.", "The remaining notes are on the crystal's structure and ground state.", "r²SCAN puts Cu's and Ag's filled d levels too high, so such a compound's gap is typically 0.6 to 1.1 eV too narrow, and can close."], "caution": "Some of these results are doubtful; see the notes after them.", "values": {"host_band_gap_eV": 0.71, "stable_charges": [0, -1], "further_charges_may_be_stable": true, "transition_levels": [{"charges": "0/-1", "above_valence_band_eV": null, "below_conduction_band_eV": null}], "formation_energy_with_fermi_level_at_valence_band_top_eV": {"0": null, "-1": 0.59}, "formation_energy_with_fermi_level_in_mid_gap_eV": 0.24, "growth_for_these_energies": {"favours_the_defect": "most", "chemical_potentials_from_elements_at_0_K_eV": {"Si": -2.63, "Sb": -0.84}, "in_equilibrium_with": ["the phases into which the crystal would decompose, in its place", "solid AgS₂ (structure by analogy)", "solid Ag₃SbS₃ from the Materials Project", "solid Cu₉Sb₄S₁₂ (structure by analogy)", "solid CuS from our own calculations", "solid Ag₈SiS₆ from the Materials Project"]}}, "structure": {"cell": {"a": 5.579, "c": 10.71}, "sites": [["Ag", "2a", 0, 0, 0], ["Cu", "4d", 0, 0.5, 0.25], ["Sb", "2b", 0, 0, 0.5], ["S", "8i", 0.2402, 0.2402, 0.3603]], "relaxed_in": "r²SCAN", "starting_structure": "a calculated one from the Alexandria database"}, "ground_state": {"method": "r²SCAN", "program": "our DFT code", "energy_above_hull_meV_per_atom": 18, "magnetic_order": "none"}, "notes_on_the_results": {"notes": ["Aligned by the mean electrostatic potential, HSE06's valence-band top lies 0.56 eV below r²SCAN's, and its conduction-band bottom 0.14 eV above r²SCAN's, whose gap is 0.00 eV with the supercell's settings. Since its bands meet or nearly do, r²SCAN's edges needn't be the same states as HSE06's, so whatever rests on them is rough. Unless it is said below, a deep level stays put while those edges move, so its depth changes by that edge's shift.", "The level (0/−1) isn't settled: at a charge of 0, not every starting structure settled in the search for a distortion that traps its hole. It isn't known whether the defect can turn positive.", "At a charge of −1, it has 4 S at 2.16 Å, where Sb had 4 S at 2.41 Å.", "These energies put the crystal 18 meV per atom above its competing phases of other formulas, which is within the functional's error, so it is taken as level with them, which narrows the chemical potentials' range or fixes them.", "These further numbers aren't settled. With a calculated band mass of 0.33 free-electron masses, a hydrogen-like model would bind the hole at a charge of 0 by roughly 0.017 eV.", "These numbers aren't settled, and are only for information. With the Fermi level at the valence-band top, the formation energy came out at 0.57 eV or less at a charge of 0. A bound isn't a run's energy, but that of the next charge with a weakly bound carrier added.", "With the Fermi level less than 0.12 eV below the conduction-band bottom its energy is below zero, so it would form until it had pushed the Fermi level back.", "With so narrow a gap in r²SCAN the bands are far from parabolic, so the band mass is rough, and so is a shallow level's depth. Only the nearest neighbours are listed, so longer bonds may be left out."]}, "run_times": {"this_property": ["Our DFT code, r²SCAN single point (8 atoms, 75 k-points): 9 s on 4 vCPUs (AMD EPYC).", "Our DFT code, HSE06 single point with band energies, 2 runs (8 atoms, 5×5×5 k-mesh): 37 s (bands at 2 k-points) and 1.8 min (bands at 3 k-points) on 16 vCPUs (AMD EPYC).", "Our DFT code, HSE06 single point (8 atoms, 5×5×5 k-mesh): 39 s on 16 vCPUs (AMD EPYC).", "Our DFT code, r²SCAN single point with band energies (8 atoms, 147 k-points, bands at 4 k-points): 6 s on 4 vCPUs (AMD EPYC 9R45).", "Our DFT code, r²SCAN DFPT permittivity and Born charges with their ground state (8 atoms, 75 k-points): 9.4 min on 4 vCPUs (Intel Xeon 6975P-C).", "Our DFT code, r²SCAN DFPT Γ-point phonons with their ground state (8 atoms, 75 k-points): 47 min on 4 vCPUs (Intel Xeon Platinum 8259CL).", "pydefect, finite-size charge corrections, 7 runs: 2 to 3 s each on 4 vCPUs, summing to 15 s.", "Its runs, timed or not, include those on the perfect crystal, and any on an element, but not those behind its hull of competing phases."]}}